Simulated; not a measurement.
{"formula": "BaAg2SiSe4", "space_group": "I-42m", "property": "dielectric response", "method": {"name": "r²SCAN perturbation theory for the field, and r²SCAN+rVV10 finite displacements for the vibrations, at 0 K", "program": "dft"}, "notes": ["In our tests on crystals that have gaps under 1.5 eV and no Pb or Bi, the electronic permittivity was up to 40% off.", "The indices and the reflectance, at normal incidence, hold well below the gap and above the vibrations, and the polarisability is by Clausius and Mossotti's relation. A single permittivity is a mean over directions, and the single index and the reflectance follow from the mean electronic permittivity. The principal indices are listed lowest first, and the birefringence is their spread.", "Tensors have x along a and y in the plane of a and b, and a Born tensor is that of the atom at its site's listed position, with a row for each direction of the field.", "The listed frequencies are harmonic, at Γ and transverse, with each degenerate set given once, and a negative one is imaginary. Stability away from Γ wasn't calculated.", "The static permittivity is for a cell that keeps its shape, so it leaves out any part from a piezoelectric strain.", "The remaining notes are on the crystal's structure and ground state.", "r²SCAN+rVV10 puts Cu's and Ag's filled d levels too high, so such a compound's gap is typically 0.6 to 1.1 eV too narrow, and can close."], "caution": "Some of these results are doubtful; see the notes after them.", "structure": {"cell": {"a": 7.073, "c": 8.221}, "sites": [["Ag", "4d", 0, 0.5, 0.25], ["Ba", "2a", 0, 0, 0], ["Si", "2b", 0, 0, 0.5], ["Se", "8i", 0.1887, 0.1887, 0.3458]], "relaxed_in": "r²SCAN+rVV10", "starting_structure": "a calculated one from the Open Quantum Materials Database"}, "values": {"static_permittivity": 10.6, "electronic_permittivity": 6.63, "ionic_permittivity": 3.99, "refractive_index": 2.58, "principal_refractive_indices": [2.412, 2.653, 2.653], "birefringence": 0.241, "reflectance_below_the_gap": 0.194, "electronic_polarisability_Å3_per_formula_unit": 32.0, "static_permittivity_tensor": [[11.1, 0, 0], [0, 11.1, 0], [0, 0, 9.72]], "electronic_permittivity_tensor": [[7.04, 0, 0], [0, 7.04, 0], [0, 0, 5.82]], "born_charges_e": [{"site": "Ag", "mean": 1.16, "tensor": [[1.46, 0.05, 0], [-0.05, 1.46, 0], [0, 0, 0.57]]}, {"site": "Ba", "mean": 2.77, "tensor": [[2.68, 0, 0], [0, 2.68, 0], [0, 0, 2.94]]}, {"site": "Si", "mean": 2.71, "tensor": [[2.57, 0, 0], [0, 2.57, 0], [0, 0, 3.0]]}, {"site": "Se", "mean": -1.95, "tensor": [[-2.04, -0.48, 0.21], [-0.48, -2.04, 0.21], [0.28, 0.28, -1.77]]}], "infrared_active_frequencies_cm-1": [35, 48, 78, 101, 106, 126, 164, 180, 402, 413], "permittivity_that_each_adds": [0.0, 0.14, 0.07, 0.85, 1.98, 0.11, 0.11, 0.2, 0.2, 0.33], "other_optical_frequencies_cm-1": [-15, 116, 143, 149, 227], "highest_polar_longitudinal_frequency_cm-1": 428}, "ground_state": {"method": "r²SCAN+rVV10", "program": "dft", "energy_above_hull_meV_per_atom": 0, "magnetic_order": "none"}, "notes_on_the_results": {"notes": ["The least direct gap is only 1.33 eV in r²SCAN, whose gaps are usually too narrow, so the electronic permittivity and the figures that follow from it may be too large. In our tests r²SCAN's ε∞ was 7% above measurement in GaAs, but 29% in Cu₂O, whose band edge has d states.", "Of the 3.99 that the ions add to the mean permittivity, 1.98 comes from the vibration at 106 cm⁻¹ (kinetic energy 47% Se and 44% Ba), 0.85 from that at 101 cm⁻¹ (57% Ba and 36% Se) and 0.33 from that at 413 cm⁻¹ (82% Si and 18% Se).", "The lowest optical vibration's kinetic energy is 100% Ag, and the highest one's 82% Si and 18% Se.", "The lowest frequency is too near zero to tell whether the crystal would distort, since for such a vibration a real one under 20 cm⁻¹ can't be told from an imaginary one."], "on_the_method": {"known_error": "In our tests against measurements, in r²SCAN, electronic permittivities over 5, in transition metals' compounds, were typically 16% too high (12 crystals), and static ones under 20 in those compounds were 13% off (10, mostly measured at room temperature)."}}, "run_times": {"this_property": ["r²SCAN+rVV10 finite-difference Γ-point phonons with their ground state (8 atoms, 5×5×5 k-mesh): 43 s on 16 vCPUs (AMD EPYC).", "r²SCAN DFPT permittivity and Born charges with their ground state (8 atoms, 5×5×5 k-mesh, 5×5×5 k-mesh for the density and further k-points of its own for the field's response): 22 s on 16 vCPUs (AMD EPYC).", "Together these used 17 vCPU-minutes."]}}